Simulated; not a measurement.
{"formula": "AlPS4", "space_group": "C2/m", "property": "relaxed structure and formation energy", "method": {"name": "r²SCAN+rVV10", "program": "dft", "known_error": "On layered crystals in our tests, it missed measured formation enthalpies by 0.08 eV per atom and volumes by 1.9% on average. Its competing phases and elements may have used any of our builds. Put on one zero, their energies agreed within 0.13 meV per atom in nine of ten, but about one magnetic run in fifty ended in another state."}, "notes": ["A learned potential took the relaxation's first steps, and DFT finished it. No distortion of lower symmetry was looked for, except any that an order of spins or orbitals brings, so the crystal may be unstable against one.", "The hull is built from a list of measured and predicted phases of these elements, in the same method. Most of those were relaxed by a learned potential and then loosely by DFT, which in a few left the potential's cell as it was.", "A label such as S1 counts that element's sites, in the structure's order.", "The formation energy is relative to fcc Al, black P (measured enthalpies usually start from red P or else from white P, which lies higher) and orthorhombic S₈.", "The gap in r²SCAN+rVV10 is typically 20 to 30% too narrow, by our tests."], "structure": {"cell": {"a": 10.894, "b": 7.305, "c": 6.149, "beta": 91.36}, "sites": [["Al", "4g", 0, 0.2431, 0], ["P", "4i", 0.2015, 0, 0.8404], ["S", "4i", 0.1316, 0, 0.1516], ["S", "4i", 0.393, 0, 0.8084], ["S", "8j", 0.1329, 0.2317, 0.7036]], "relaxed_in": "r²SCAN+rVV10", "before_relaxation": {"source": "a calculated one from the Open Quantum Materials Database", "space_group": "C2/m", "cell": {"a": 10.926, "b": 7.345, "c": 6.41, "beta": 90.94}, "sites": [["Al", "4g", 0, 0.2426, 0], ["P", "4i", 0.2018, 0, 0.8441], ["S", "4i", 0.1315, 0, 0.145], ["S", "4i", 0.3942, 0, 0.8134], ["S", "8j", 0.1333, 0.2311, 0.7121]]}}, "values": {"formation_energy_eV_per_atom": -0.681, "energy_above_hull_meV_per_atom": 7, "cohesive_energy_eV_per_atom": 3.95, "band_gap_eV": 2.29, "gap_is_direct": false, "least_direct_gap_eV": 2.46, "density_g_per_cm3": 2.53, "volume_Å3_per_atom": 20.38, "magnetic_order": "none", "dimensions_of_bonding": 2, "is_polar": false, "nearest_neighbours_Å": {"P–S": 2.03, "Al–S": 2.36}, "neighbours": {"Al": "6 S (2 at 2.36, 2 at 2.45 and 2 at 2.49 Å) [AlS₆ octahedron, angles 82 to 96°]", "P": "4 S (2 at 2.03, 1 at 2.08 and 1 at 2.10 Å)", "S1": "1 P at 2.08 Å and 2 Al at 2.45 Å", "S2": "1 P at 2.10 Å and 2 Al at 2.49 Å", "S3": "1 P at 2.03 Å and 1 Al at 2.36 Å (P–S–Al 86°)"}, "shortest_distances_of_other_pairs_Å": {"Al–Al": 3.55}, "lowest_mixture_of_other_formulas": [{"formula": "Al2P4S13", "space_group": "P-1", "share_of_atoms": 0.792, "formation_energy_eV_per_atom": -0.515, "structure_is_by_analogy": true}, {"formula": "Al2S3", "space_group": "I4_1/amd", "share_of_atoms": 0.208, "formation_energy_eV_per_atom": -1.26, "structure_is_from": "the Materials Project"}], "energy_above_that_mixture_meV_per_atom": -11}, "measured": ["Measured on AlPS4 (P222): volume 23.99 Å³/atom (diffraction)."], "notes_on_the_results": {"notes": ["Through its 6 S, Al shares edges with 2 Al and 2 P, and corners with 2 P. Through its 4 S, P shares edges with 2 Al, and corners with 2 Al.", "The strongest bonds, judged by their lengths, form layers, and the shortest contact between those is S–S at 3.63 Å.", "The crystal lies 7 meV per atom above another structure of this formula, one built by analogy with a form of GaPS₄, in space group P2_1/c. That structure has a formation energy of −0.689 eV per atom and 23.1 Å³ per atom, and is listed with 24 atoms in its primitive cell. On its own mesh of k-points, that structure's gap is 2.7 eV in r²SCAN+rVV10.", "Another structure of this formula, a measured one (COD 1528186) in space group P222, lies 16 meV per atom above the crystal.", "No moments survive from a start with parallel spins.", "The band gap is indirect, from a point near k = (0, 0.37, 0) to a point near k = (0.16, 0, −0.3). The least direct gap lies at a point near k = (0.12, 0, −0.23). Here k is in the reciprocal axes of the conventional cell."]}, "run_times": {"relaxation_and_ground_state": ["The learned potential PET-MAD, first guess at the structure, which DFT may not use (12 atoms): 9 s on 4 vCPUs (AMD EPYC).", "r²SCAN+rVV10 single point (12 atoms, 36 k-points, spin-polarised): 8 s on 4 vCPUs (AMD EPYC).", "r²SCAN+rVV10 relaxation, 2 runs (12 atoms): 9 s (150 k-points, 2 steps) and 13 s (36 k-points, 9 steps) on 16 vCPUs (AMD EPYC).", "r²SCAN+rVV10 single point with band energies, 3 runs (12 atoms, 48 k-points): from 5 s (bands at 100 k-points) to 6 s (bands at 69 k-points) on 16 vCPUs (AMD EPYC), summing to 17 s.", "r²SCAN+rVV10 single point with band energies (12 atoms, 48 k-points, bands at 30 k-points): 11 s on 4 vCPUs (AMD EPYC).", "Together these used 12 vCPU-minutes."]}}